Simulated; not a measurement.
{"material": "amorphous SiO₂/largely crystalline HfO₂ with an oxide layer of 50% Sr and 50% Ti", "family": "dipole layers between amorphous silica and largely crystalline hafnia", "design": {"dopant": "Sr", "codopant": "Ti", "share": 50}, "added_cations_1e14_per_cm2": {"Sr": 3.63, "Ti": 3.63}, "method": "Learned potentials made this structure. NEP89 quenched the two films, and PET-MAD relaxed them, and then, with every mass set to 25 u, melted the middle of the stack at 5000 K, held it at 3200 K for 4.5 ps, cooled it to 1400 K in 9 ps and then to 100 K, and relaxed it. r²SCAN at 500 eV (PAW, Γ point, dipole correction) then relaxed it for up to 12 steps, towards 0.12 eV/Å. Atoms tagged 0 stayed where the potentials put them, and those tagged 2 moved as one body. The undoped stacks' and crystalline oxides' values were calculated beforehand in the DFT code, with the same PAW files. A threshold shift is the vacuum step of a blank, which is the same stack with a layer of HfO₂, less this stack's.", "check_against_measurements": "This method missed its check: for six elements, differences between mean shifts were 0.32 V off, where 0.25 was allowed and predicting no change gives 0.44. That supports a large change's direction, and not its size. The other quantities are unchecked. Measured with Sr alone, in other stacks: the most negative of five caps of unknown dose (Kirsch et al., Applied Physics Letters, 2008), whose shifts were 0.25 to 0.6 V in size (Sivasubramani et al., VLSI Symposium 2007). Measured with Ti alone, in other stacks: about +0.25 V for 1 nm of its oxide (Maeng et al., Applied Physics Letters 96, 082905, 2010).", "limits": "There is no silicon channel, gate metal or fixed charge, and the layer was put at the interface by hand. The potentials have no explicit long-range electrostatics. PET-MAD's energies favour large dipoles more than r²SCAN's do, so it probably exaggerates differences between layers. The slab's free faces can set its gap. The melt's height is fixed by an assumed volume for each oxide, which the added thickness mostly repeats.", "note": "This is one small glass. Its step scatters from glass to glass by 0.6 to 1.2 V, depending on the layer, so only the mean of many is a prediction. A state's shares are as the DFT code divides it among the atoms, and another division would give other shares.", "zero_of_the_shifts": "The blank only adds HfO₂ to HfO₂, which should shift nothing, yet its vacuum step lies 0.26 ± 0.05 V from that of the stack with no layer, for an unknown cause. So the zero of these shifts is unsure by about that much, and those from the blank were mostly more negative than the measured ones.", "threshold_shift_of_all_cells_V": {"mean": -0.597, "standard_error": 0.075, "cells": 128, "mean_from_the_stack_with_no_layer": -0.332}, "r2SCAN": {"vacuum_step_hafnia_less_silica_eV": -1.133, "slab_gap_eV": 3.241, "highest_filled_state_shares": {"Si": 0.0, "O": 0.95, "Hf": 0.02, "Sr": 0.01, "Ti": 0.02}, "lowest_empty_state_shares": {"Si": 0.01, "O": 0.19, "Hf": 0.02, "Sr": 0.01, "Ti": 0.78}, "threshold_shift_V": -0.719, "largest_force_left_eV_per_angstrom": 0.098, "dopants": {"Sr": {"effective_coordination_number": 4.83, "oxygen_bond_angstrom": 2.554, "share_of_its_oxygens_on_Si": 0.41, "share_of_its_oxygens_on_Hf": 0.53}, "Ti": {"effective_coordination_number": 4.26, "oxygen_bond_angstrom": 1.864, "share_of_its_oxygens_on_Si": 0.35, "share_of_its_oxygens_on_Hf": 0.47}}, "Si_O_Si_bridges": 44, "oxygens_on_one_Si": 9, "O_O_bonds": 0}, "structure_from_the_learned_potentials": {"cell_angstrom": [10.5, 10.5, 29.0], "elements": "Si Si Si O O O O O Si O O O O O O O O O Si O Si O O O Si O O O O O Si O Si O O Si Si O Si Si Si O O O Si O O O Si O O Si O Si Si O O O O O O O O Si O O O Si Si O Si Si Hf O O Hf Hf O Hf O O O O O O Hf O Hf O Hf Hf O O Hf Hf O O O O Hf O O Hf O O O O Hf Hf Hf O Hf O O O O O Hf O O O O O Hf O Hf Hf O Hf O O O Hf O Hf O O O O O Hf O O O O Sr O O Sr O O Ti O O Ti O O O Ti O Ti Sr O Sr", "tags": "10100011001001011011010010101011010110001111011001101101000110010101100012212221222112122222121212221112112111221111212111212122111122222121112111111111111111111111", "positions_angstrom": [[4.816, 8.0, 11.457], [5.356, 6.507, 5.881], [5.485, 1.694, 9.213], [4.18, 5.397, 5.72], [1.628, 4.806, 5.649], [1.114, 8.47, 7.815], [4.759, 2.602, 10.3], [5.741, 7.691, 16.219], [8.049, 5.33, 6.093], [6.78, 2.412, 8.546], [9.845, 1.259, 12.957], [6.089, 2.103, 6.029], [2.906, 4.525, 7.944], [1.422, 5.87, 10.037], [0.042, 10.028, 6.016], [8.483, 2.982, 11.385], [8.071, 6.128, 17.881], [6.75, 5.894, 5.288], [2.797, 5.623, 9.147], [5.721, 9.182, 12.102], [1.043, 8.726, 6.223], [5.314, 7.925, 9.902], [2.514, 9.02, 5.664], [9.442, 9.755, 8.349], [0.885, 1.859, 9.457], [4.476, 9.098, 7.567], [3.195, 8.324, 11.531], [7.927, 3.803, 6.601], [2.009, 1.906, 12.312], [8.487, 1.21, 6.798], [9.496, 3.985, 10.607], [2.45, 1.964, 9.891], [0.017, 8.71, 8.973], [0.749, 7.415, 12.156], [3.513, 2.834, 6.007], [0.736, 0.93, 12.139], [8.368, 1.925, 12.652], [0.571, 7.324, 5.563], [4.574, 1.642, 6.38], [4.758, 7.742, 8.401], [3.478, 2.136, 11.352], [0.202, 0.901, 10.599], [6.005, 0.357, 10.01], [4.351, 0.848, 12.021], [0.358, 5.767, 6.002], [0.164, 3.289, 9.756], [1.237, 9.914, 12.645], [5.62, 6.753, 7.464], [9.351, 6.058, 8.527], [10.1, 4.988, 11.758], [8.751, 4.958, 9.558], [4.083, 9.208, 5.986], [3.774, 5.148, 10.349], [0.924, 5.894, 11.603], [9.804, 0.37, 7.22], [9.652, 7.401, 9.366], [4.896, 7.964, 5.262], [0.142, 5.61, 7.622], [4.504, 1.344, 7.985], [7.153, 0.861, 12.353], [5.063, 6.578, 12.236], [0.369, 1.413, 7.925], [4.37, 0.25, 5.563], [4.264, 7.368, 15.514], [9.456, 5.36, 5.266], [1.0, 9.061, 10.193], [3.315, 7.041, 8.568], [1.615, 8.687, 11.621], [5.815, 0.24, 11.619], [8.207, 6.273, 7.413], [3.06, 4.377, 6.321], [7.349, 2.369, 7.01], [6.332, 7.532, 18.28], [9.904, 5.171, 23.682], [6.407, 7.978, 23.737], [8.138, 9.976, 19.659], [1.157, 9.129, 23.306], [9.906, 10.42, 23.683], [8.154, 3.878, 23.311], [6.526, 3.684, 19.892], [1.156, 7.659, 21.916], [1.154, 5.134, 21.724], [2.904, 5.171, 23.677], [10.077, 7.235, 16.241], [6.755, 1.759, 16.336], [2.906, 1.295, 22.208], [1.299, 0.97, 17.972], [8.157, 9.128, 23.311], [6.402, 2.728, 23.738], [6.404, 1.292, 22.213], [1.155, 3.879, 23.306], [8.153, 2.407, 21.924], [6.386, 6.257, 19.974], [2.906, 6.545, 22.208], [8.172, 4.838, 19.544], [4.664, 10.384, 21.725], [6.348, 8.962, 19.784], [2.906, 7.981, 23.733], [4.661, 5.135, 21.726], [4.656, 3.878, 23.308], [2.935, 1.056, 20.012], [1.117, 3.474, 17.959], [1.187, 10.197, 19.58], [8.156, 7.658, 21.922], [9.292, 4.585, 15.571], [8.108, 8.593, 18.036], [8.155, 5.131, 21.727], [2.816, 7.502, 18.474], [9.924, 7.537, 18.351], [2.942, 2.352, 18.15], [4.658, 7.659, 21.919], [9.903, 1.292, 22.21], [2.994, 6.222, 20.058], [9.883, 3.72, 19.772], [1.17, 8.726, 17.981], [4.728, 5.906, 17.927], [8.155, 10.382, 21.728], [6.518, 2.116, 18.377], [6.405, 5.169, 23.685], [10.07, 1.039, 20.06], [3.284, 3.469, 16.288], [1.123, 6.156, 18.207], [1.154, 10.384, 21.724], [9.96, 2.172, 18.298], [9.908, 7.98, 23.734], [4.574, 10.126, 19.616], [4.659, 9.129, 23.308], [1.153, 2.408, 21.916], [1.149, 4.77, 19.628], [4.609, 0.867, 17.953], [6.312, 0.964, 20.064], [9.792, 6.273, 20.011], [6.407, 6.542, 22.211], [4.656, 2.409, 21.918], [9.905, 6.543, 22.209], [6.406, 10.419, 23.686], [2.907, 10.421, 23.676], [4.041, 3.443, 12.422], [2.903, 2.731, 23.732], [4.522, 8.62, 18.167], [4.77, 4.778, 19.661], [2.822, 8.995, 19.927], [9.906, 2.73, 23.735], [9.944, 8.999, 19.796], [9.628, 1.993, 16.255], [1.34, 8.896, 15.467], [7.87, 6.746, 14.448], [2.953, 3.718, 19.671], [5.504, 10.213, 15.798], [2.867, 7.131, 16.421], [6.46, 4.375, 15.858], [4.786, 4.586, 16.428], [4.388, 5.82, 14.895], [8.234, 0.876, 18.319], [8.166, 2.905, 15.85], [8.172, 3.391, 17.928], [4.906, 3.401, 18.079], [7.907, 2.784, 13.929], [3.765, 5.153, 12.13], [3.818, 8.716, 14.737], [8.564, 6.19, 15.906], [1.26, 4.936, 15.943], [2.035, 5.322, 12.64], [6.746, 5.017, 13.471]]}, "structure_after_r2SCAN": {"cell_angstrom": [10.5, 10.5, 29.0], "elements": "Si Si Si O O O O O Si O O O O O O O O O Si O Si O O O Si O O O O O Si O Si O O Si Si O Si Si Si O O O Si O O O Si O O Si O Si Si O O O O O O O O Si O O O Si Si O Si Si Hf O O Hf Hf O Hf O O O O O O Hf O Hf O Hf Hf O O Hf Hf O O O O Hf O O Hf O O O O Hf Hf Hf O Hf O O O O O Hf O O O O O Hf O Hf Hf O Hf O O O Hf O Hf O O O O O Hf O O O O Sr O O Sr O O Ti O O Ti O O O Ti O Ti Sr O Sr", "tags": "10100011001001011011010010101011010110001111011001101101000110010101100012212221222112122222121212221112112111221111212111212122111122222121112111111111111111111111", "positions_angstrom": [[4.842, 7.946, 11.412], [5.356, 6.507, 5.881], [5.492, 1.685, 9.196], [4.18, 5.397, 5.72], [1.628, 4.806, 5.649], [1.114, 8.47, 7.815], [4.828, 2.597, 10.318], [5.763, 7.305, 15.71], [8.049, 5.33, 6.093], [6.78, 2.412, 8.546], [9.88, 1.168, 12.834], [6.089, 2.103, 6.029], [2.906, 4.525, 7.944], [1.405, 5.875, 10.025], [0.042, 10.028, 6.016], [8.585, 2.823, 11.125], [8.133, 5.799, 17.41], [6.75, 5.894, 5.288], [2.828, 5.61, 9.188], [5.717, 9.147, 12.09], [1.043, 8.726, 6.223], [5.369, 7.939, 9.868], [2.514, 9.02, 5.664], [9.442, 9.755, 8.349], [0.973, 1.855, 9.417], [4.476, 9.098, 7.567], [3.222, 8.267, 11.423], [7.927, 3.803, 6.601], [2.05, 1.873, 12.298], [8.487, 1.21, 6.798], [9.578, 3.932, 10.498], [2.532, 1.934, 9.881], [0.017, 8.71, 8.973], [0.803, 7.375, 12.17], [3.513, 2.834, 6.007], [0.801, 0.881, 12.079], [8.43, 1.793, 12.4], [0.571, 7.324, 5.563], [4.574, 1.642, 6.38], [4.758, 7.742, 8.401], [3.526, 2.122, 11.347], [0.287, 0.886, 10.534], [5.954, 0.286, 9.912], [4.407, 0.823, 11.998], [0.358, 5.767, 6.002], [0.319, 3.318, 9.699], [1.315, 9.874, 12.588], [5.62, 6.753, 7.464], [9.351, 6.058, 8.527], [10.074, 4.945, 11.697], [8.776, 4.904, 9.502], [4.083, 9.208, 5.986], [3.715, 5.165, 10.462], [0.923, 5.845, 11.588], [9.804, 0.37, 7.22], [9.641, 7.401, 9.365], [4.896, 7.964, 5.262], [0.142, 5.61, 7.622], [4.504, 1.344, 7.985], [7.25, 0.697, 12.148], [5.141, 6.541, 12.13], [0.369, 1.413, 7.925], [4.37, 0.25, 5.563], [4.276, 7.052, 15.031], [9.456, 5.36, 5.266], [0.993, 9.036, 10.189], [3.315, 7.041, 8.568], [1.659, 8.632, 11.572], [5.83, 0.171, 11.517], [8.207, 6.273, 7.413], [3.06, 4.377, 6.321], [7.349, 2.369, 7.01], [6.382, 7.174, 17.798], [9.955, 4.77, 23.179], [6.459, 7.577, 23.234], [8.181, 9.619, 19.148], [1.209, 8.728, 22.803], [9.957, 10.02, 23.18], [8.206, 3.477, 22.808], [6.549, 3.298, 19.401], [1.207, 7.258, 21.413], [1.206, 4.734, 21.221], [2.956, 4.77, 23.174], [10.142, 6.974, 15.784], [6.787, 1.467, 15.837], [2.957, 0.894, 21.704], [1.327, 0.593, 17.454], [8.209, 8.727, 22.807], [6.454, 2.327, 23.235], [6.456, 0.891, 21.71], [1.206, 3.478, 22.802], [8.205, 2.006, 21.421], [6.425, 5.875, 19.465], [2.958, 6.144, 21.704], [8.197, 4.47, 19.055], [4.715, 9.983, 21.222], [6.404, 8.58, 19.295], [2.958, 7.58, 23.23], [4.712, 4.734, 21.223], [4.707, 3.478, 22.805], [2.976, 0.67, 19.494], [1.152, 3.103, 17.47], [1.238, 9.82, 19.085], [8.208, 7.257, 21.418], [9.295, 4.369, 15.142], [8.15, 8.254, 17.527], [8.206, 4.731, 21.224], [2.866, 7.123, 18.0], [9.98, 7.172, 17.894], [2.964, 1.977, 17.639], [4.71, 7.258, 21.416], [9.955, 0.892, 21.707], [3.04, 5.826, 19.568], [9.908, 3.337, 19.269], [1.225, 8.357, 17.525], [4.721, 5.545, 17.443], [8.206, 9.982, 21.225], [6.531, 1.738, 17.881], [6.456, 4.768, 23.182], [10.113, 0.652, 19.551], [3.28, 3.108, 15.807], [1.167, 5.786, 17.714], [1.205, 9.983, 21.22], [10.001, 1.812, 17.802], [9.96, 7.579, 23.23], [4.624, 9.745, 19.109], [4.711, 8.728, 22.805], [1.205, 2.007, 21.413], [1.182, 4.391, 19.124], [4.675, 0.503, 17.445], [6.362, 0.571, 19.561], [9.848, 5.88, 19.524], [6.458, 6.141, 21.708], [4.708, 2.008, 21.415], [9.956, 6.143, 21.706], [6.458, 10.018, 23.183], [2.958, 10.02, 23.173], [4.037, 3.396, 12.423], [2.955, 2.33, 23.228], [4.571, 8.234, 17.694], [4.798, 4.399, 19.17], [2.874, 8.609, 19.448], [9.957, 2.329, 23.232], [9.981, 8.624, 19.315], [9.649, 1.747, 15.769], [1.383, 8.619, 15.058], [7.965, 6.582, 13.966], [2.995, 3.329, 19.162], [5.634, 9.887, 15.118], [2.903, 6.792, 15.938], [6.43, 4.134, 15.371], [4.782, 4.219, 15.983], [4.308, 5.512, 14.323], [8.271, 0.541, 17.815], [8.174, 2.686, 15.462], [8.173, 3.076, 17.446], [4.942, 3.052, 17.559], [7.883, 2.714, 13.571], [3.767, 5.128, 12.318], [3.845, 8.406, 14.27], [8.617, 5.995, 15.439], [1.266, 4.57, 15.394], [1.957, 5.208, 12.666], [6.878, 4.864, 12.952]]}, "run_times": ["melt and quench of 2 cells with the learned potential PET-MAD, 64 runs (164 atoms): 2,207 to 5,026 s each on 4 vCPUs (AMD EPYC, Intel Xeon).", "r²SCAN relaxation, 128 runs (164 atoms): 118 to 1,129 s each on 16 vCPUs (AMD EPYC, Intel Xeon).", "HSE06 single point, 4 runs (164 atoms): 443 to 894 s each on 16 vCPUs (AMD EPYC, Intel Xeon)."]}